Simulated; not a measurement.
{"material": "ZrSi on AlSb(110)", "family": "semiconductors under one contact", "design": {"semiconductor": "AlSb", "face": "(110)", "contact": "ZrSi"}, "name": "ZrSi on AlSb(110)", "semiconductor": "AlSb", "semiconductor_face": "(110)", "contact": "ZrSi", "contact_structure": "FeB type", "contact_space_group": "Pnma", "spin": "none, so any magnetic order is left out", "terminating_element": null, "segregated_element": null, "method": "Periodic cells of alternating semiconductor and contact, each with two interfaces and its own orientation of the contact, which takes the strain. The learned potential PET-MAD chose each cell's endings and arrangement. Our DFT code then relaxed all but the semiconductor's middle in r²SCAN (PAW, 480 eV). A barrier joins r²SCAN's Fermi level to the bulk's HSE06 band edges through the electrostatic potential in that middle, with spin–orbit coupling in the valence edge. It and the interface energy are means of the cell's two interfaces. The interface energy is against the bulk semiconductor and the strained contact, whose strain energy is the learned potential's, at the chemical potentials given, which are in the middle of any range that is left free, and against the pure element for any added atoms. That with no reservoir has each cell at the potentials that favour it least, of those that the two crystals allow. A relaxation has settled once its forces are under 0.12 eV/Å and the next step promises under 0.03 eV, or once they are under 0.35 eV/Å and two steps have gained under 0.03 eV.", "check_against_measurements": {"summary": "The calculated electron barriers were compared with 84 published values, for cleanly laid metals and a few silicides on 16 semiconductors, and their difference between two semiconductors under one contact was 0.42 eV off (root mean square), or 0.38 eV without two partly finished cases. Diamond, SiC, GaN and ZnO were then set aside, as their barriers had been 0.6 to 1.2 eV off in separate checks of changing the contact, and on the other eleven it was 0.30 eV off, against 0.58 eV for predicting none, with barriers that were 0.16 eV too low on average, and nearly 0.4 eV on ZnS, ZnTe and CdTe. The difference between two contacts on one III–V crystal was worse than predicting none, and so was that between two nitrides or other such compounds on Si or Ge. On Ge, counting a later comparison, six of the seven contacts that were calculated under 0.35 eV measure 0.49 to 0.60. The ordered alloys, InAs, GaSb, AlSb, AlP, BP, BAs, BeTe, CdSe, the polar faces of CdS, compound contacts on any of these but Si and Ge, hole barriers, interface energies and the effect of changing the face are unchecked.", "properties": {"electron barrier": {"bar": "missed, with an error in a change of 0.42 eV, against a bar of 0.40 and 1.50 for predicting no change, once two partly finished cases are counted", "least_change_taken_as_resolved": "0.45 eV"}}, "failed": {"a barrier's change between two contacts on one III–V crystal": "an error in a change of 0.22 eV, against a bar of 0.40 and 0.17 for predicting no change", "a barrier's change between two nitrides or other such compounds on Si or Ge": "an error in a change of 0.36 eV, against a bar of 0.40 and 0.26 for predicting no change"}}, "notes": ["with one cell, the barrier is that of the arrangement found, and another search could give a different one", "every interface is clean and at 0 K; the search lets the outer 3 to 4 Å of each crystal mix, which for a reactive metal can take up most or all of the contact, as that may be only 11 Å thick", "the search is short and can miss the lowest arrangement, and the barriers have no image lowering or band bending", "the k-mesh is shifted to leave out the zone's centre, so states at a band's very edge aren't sampled; a negative barrier means that the Fermi level lies in the band, and its size is rough", "VASP supplied the band edges' small steps from the k-mesh to the true extrema, and the spin–orbit shift"], "caution": "Some of these results are doubtful; see the notes after them.", "electron_barrier_eV": 0.83, "hole_barrier_eV": 0.74, "hse06_band_gap_eV": 1.57, "interface_energy_J_per_m2": 1.08, "interface_energy_with_no_reservoir_J_per_m2": 1.96, "values_are": "means over the cells", "cells_without_a_result": 0, "barrier_standard_error_eV": 0.14, "barrier_standard_error_is": "from the 0.14 eV by which such a contact's cells usually scatter", "chemical_potentials_against_the_elements_eV": {"Al": -0.27, "Sb": -0.27, "Zr": -0.99, "Si": -0.99}, "cells": [{"contact_face": "(100)", "contact_strains_percent": [0.7, -0.2], "area_angstrom2": 81.0, "formula": "Al39Sb43Si32Zr40", "electron_barrier_eV": 0.83, "hole_barrier_eV": 0.74, "interface_energy_J_per_m2": 1.08, "rough_electron_barriers_at_the_semiconductors_upper_and_lower_faces_from_the_field_in_its_middle_eV": [0.72, 0.95], "k_mesh": [4, 4, 1], "largest_force_eV_per_angstrom": 0.052, "relaxation_settled": true, "thickest_mixed_layer_angstrom": 0.0, "contact_atoms": 72, "contact_atoms_over_3.6_angstrom_from_the_semiconductors": 56, "structure_from_the_learned_potential": {"lattice_angstrom": [[4.37, 6.18, 0.0], [-8.74, 6.18, 0.0], [-2.788, -0.587, 45.432]], "species": ["Si", "Si", "Si", "Si", "Si", "Si", "Si", "Si", "Zr", "Zr", "Zr", "Zr", "Zr", "Zr", "Zr", "Zr", "Sb", "Al", "Sb", "Al", "Al", "Sb", "Sb", "Sb", "Sb", "Sb", "Al", "Al", "Sb", "Al", "Al", "Sb", "Al", "Sb", "Sb", "Al", "Al", "Sb", "Sb", "Al", "Sb", "Al", "Al", "Al", "Al", "Sb", "Sb", "Sb", "Al", "Al", "Al", "Sb", "Sb", "Sb", "Al", "Al", "Al", "Sb", "Sb", "Sb", "Al", "Al", "Al", "Sb", "Sb", "Sb", "Al", "Al", "Al", "Sb", "Sb", "Sb", "Al", "Al", "Al", "Sb", "Sb", "Sb", "Al", "Al", "Sb", "Al", "Sb", "Sb", "Al", "Sb", "Sb", "Sb", "Al", "Al", "Al", "Sb", "Sb", "Sb", "Al", "Sb", "Al", "Sb", "Zr", "Zr", "Zr", "Zr", "Zr", "Zr", "Zr", "Zr", "Si", "Si", "Si", "Si", "Si", "Si", "Si", "Si", "Zr", "Zr", "Zr", "Zr", "Zr", "Zr", "Zr", "Zr", "Si", "Si", "Si", "Si", "Si", "Si", "Si", "Si", "Zr", "Zr", "Zr", "Zr", "Zr", "Zr", "Zr", "Zr", "Si", "Si", "Si", "Si", "Si", "Si", "Si", "Si", "Zr", "Zr", "Zr", "Zr", "Zr", "Zr", "Zr", "Zr"], "cartesian_positions_angstrom": [[0.58, 1.62, -18.716], [2.742, 4.669, -18.703], [-1.586, 7.845, -18.678], [-3.818, 4.733, -18.67], [-1.487, 5.436, -18.145], [0.687, 8.527, -18.148], [-5.887, 8.441, -18.135], [-3.706, 11.556, -18.12], [2.79, 7.026, -17.318], [-3.702, 7.052, -17.2], [0.605, 3.863, -17.131], [-1.562, 10.094, -17.013], [-2.625, 3.955, -16.244], [-4.846, 9.975, -16.235], [-0.405, 6.995, -16.224], [-7.103, 6.952, -16.204], [2.021, 5.617, -14.932], [-0.79, 2.009, -14.811], [-4.624, 5.886, -14.742], [-2.719, 8.39, -14.677], [1.736, 2.899, -14.271], [-0.013, 9.08, -14.222], [-0.707, 4.713, -14.156], [-3.347, 11.085, -14.083], [-2.019, 1.454, -12.173], [-2.296, 7.678, -12.017], [-4.508, 6.269, -12.013], [-0.01, 6.239, -11.964], [-6.556, 7.977, -11.861], [-8.544, 6.185, -11.811], [-2.152, 3.048, -9.973], [-4.398, 4.549, -9.958], [-2.21, 9.21, -9.837], [-0.026, 4.671, -9.803], [-4.304, 10.817, -9.688], [2.191, 3.225, -9.67], [-4.361, 6.108, -7.714], [-2.196, 1.588, -7.699], [-2.198, 7.696, -7.642], [-0.001, 6.204, -7.623], [-6.516, 7.711, -7.621], [0.001, 0.067, -7.581], [-2.185, 9.27, -5.463], [-6.555, 9.27, -5.463], [-2.185, 3.09, -5.463], [-4.37, 4.635, -5.463], [-4.37, 10.816, -5.463], [0.0, 4.635, -5.463], [-4.37, 6.18, -3.278], [-4.37, 12.361, -3.278], [0.0, 6.18, -3.278], [-2.185, 7.725, -3.278], [-6.555, 7.725, -3.278], [2.185, 7.725, -3.278], [-2.185, 9.27, -1.092], [-6.555, 9.27, -1.092], [-2.185, 3.09, -1.092], [-4.37, 4.635, -1.092], [-4.37, 10.816, -1.092], [0.0, 4.635, -1.092], [-4.37, 6.18, 1.092], [-8.74, 6.18, 1.092], [0.0, 6.18, 1.092], [-2.185, 7.725, 1.092], [-6.555, 7.725, 1.092], [2.185, 7.725, 1.092], [-2.185, 9.27, 3.278], [-6.555, 9.27, 3.278], [-2.185, 3.09, 3.278], [-4.37, 4.635, 3.278], [-4.37, 10.816, 3.278], [0.0, 4.635, 3.278], [-4.37, 6.18, 5.463], [-8.74, 6.18, 5.463], [0.0, 6.18, 5.463], [-2.185, 7.725, 5.463], [-6.555, 7.725, 5.463], [2.185, 7.725, 5.463], [2.173, 3.182, 7.57], [-2.104, 9.302, 7.579], [-4.319, 10.763, 7.596], [-2.24, 3.082, 7.643], [-0.075, 4.619, 7.672], [-4.33, 4.712, 7.746], [-0.022, 0.089, 9.616], [-6.502, 7.678, 9.624], [2.059, 7.552, 9.717], [-2.171, 7.961, 9.864], [-0.184, 6.101, 9.904], [-4.257, 6.234, 10.016], [-2.119, 9.923, 11.948], [-0.438, 4.349, 12.032], [-4.118, 11.783, 12.204], [-6.266, 8.435, 12.356], [2.303, 7.571, 12.368], [-4.211, 4.971, 12.568], [2.117, 4.853, 12.882], [-2.168, 7.667, 13.188], [-4.284, 9.463, 14.155], [0.114, 6.366, 14.22], [-6.466, 6.322, 14.21], [-2.167, 3.426, 14.236], [3.294, 6.416, 15.024], [1.088, 3.31, 15.101], [-1.047, 9.526, 15.184], [-3.336, 6.343, 15.324], [1.191, 7.922, 16.109], [-5.395, 7.922, 16.113], [-3.202, 10.975, 16.109], [-1.001, 4.843, 16.141], [-7.691, 7.21, 16.608], [-5.51, 10.317, 16.615], [-1.109, 7.226, 16.705], [-3.3, 4.089, 16.745], [-1.049, 2.532, 17.629], [-5.455, 5.623, 17.662], [1.132, 5.633, 17.641], [-3.261, 8.724, 17.662], [-2.158, 5.633, 18.701], [-6.538, 8.721, 18.654], [0.025, 8.71, 18.707], [-4.351, 11.809, 18.653], [-0.023, 4.12, 19.637], [-4.405, 7.214, 19.65], [2.166, 7.211, 19.639], [-2.218, 10.301, 19.655], [-4.309, 4.832, 20.237], [0.069, 1.735, 20.22], [-2.127, 7.921, 20.241], [2.252, 4.826, 20.22], [-2.167, 3.318, 21.189], [-6.546, 6.412, 21.189], [0.018, 6.408, 21.187], [-4.361, 9.502, 21.19], [-3.265, 6.413, 22.229], [1.106, 3.316, 22.219], [-1.08, 9.504, 22.23], [3.291, 6.407, 22.219], [-1.025, 4.83, 23.18], [-5.398, 7.919, 23.184], [1.156, 7.916, 23.181], [-3.211, 11.013, 23.183], [-3.301, 4.127, 23.762], [-7.677, 7.208, 23.772], [-1.116, 7.216, 23.766], [-5.493, 10.299, 23.768], [-1.07, 2.532, 24.718], [-5.437, 5.642, 24.742], [1.114, 5.62, 24.731], [-3.251, 8.733, 24.731], [-2.156, 5.632, 25.758], [-6.529, 8.71, 25.768], [0.026, 8.74, 25.755], [-4.354, 11.79, 25.766]]}, "structure_relaxed_in_r2scan": {"lattice_angstrom": [[4.37, 6.18, 0.0], [-8.74, 6.18, 0.0], [-2.77, -0.597, 45.372]], "species": ["Si", "Si", "Si", "Si", "Si", "Si", "Si", "Si", "Zr", "Zr", "Zr", "Zr", "Zr", "Zr", "Zr", "Zr", "Sb", "Al", "Sb", "Al", "Al", "Sb", "Sb", "Sb", "Sb", "Sb", "Al", "Al", "Sb", "Al", "Al", "Sb", "Al", "Sb", "Sb", "Al", "Al", "Sb", "Sb", "Al", "Sb", "Al", "Al", "Al", "Al", "Sb", "Sb", "Sb", "Al", "Al", "Al", "Sb", "Sb", "Sb", "Al", "Al", "Al", "Sb", "Sb", "Sb", "Al", "Al", "Al", "Sb", "Sb", "Sb", "Al", "Al", "Al", "Sb", "Sb", "Sb", "Al", "Al", "Al", "Sb", "Sb", "Sb", "Al", "Al", "Sb", "Al", "Sb", "Sb", "Al", "Sb", "Sb", "Sb", "Al", "Al", "Al", "Sb", "Sb", "Sb", "Al", "Sb", "Al", "Sb", "Zr", "Zr", "Zr", "Zr", "Zr", "Zr", "Zr", "Zr", "Si", "Si", "Si", "Si", "Si", "Si", "Si", "Si", "Zr", "Zr", "Zr", "Zr", "Zr", "Zr", "Zr", "Zr", "Si", "Si", "Si", "Si", "Si", "Si", "Si", "Si", "Zr", "Zr", "Zr", "Zr", "Zr", "Zr", "Zr", "Zr", "Si", "Si", "Si", "Si", "Si", "Si", "Si", "Si", "Zr", "Zr", "Zr", "Zr", "Zr", "Zr", "Zr", "Zr"], "cartesian_positions_angstrom": [[0.563, 1.63, -18.732], [2.712, 4.682, -18.711], [-1.61, 7.861, -18.685], [-3.847, 4.746, -18.673], [-1.518, 5.456, -18.156], [0.675, 8.539, -18.15], [-5.896, 8.46, -18.13], [-3.731, 11.564, -18.122], [2.77, 7.039, -17.329], [-3.73, 7.062, -17.185], [0.587, 3.864, -17.104], [-1.567, 10.095, -16.997], [-2.615, 3.966, -16.266], [-4.856, 9.992, -16.239], [-0.405, 6.989, -16.256], [-7.11, 6.959, -16.227], [2.014, 5.642, -14.966], [-0.785, 2.012, -14.826], [-4.622, 5.933, -14.731], [-2.718, 8.391, -14.696], [1.749, 2.881, -14.286], [-0.028, 9.071, -14.285], [-0.711, 4.695, -14.158], [-3.319, 11.076, -14.102], [-1.993, 1.415, -12.175], [-2.283, 7.672, -12.02], [-4.498, 6.27, -11.993], [0.002, 6.227, -11.971], [-6.54, 7.981, -11.847], [-8.497, 6.183, -11.801], [-2.135, 3.025, -9.972], [-4.387, 4.538, -9.946], [-2.2, 9.2, -9.831], [-0.026, 4.672, -9.796], [-4.296, 10.809, -9.688], [2.193, 3.226, -9.665], [-4.36, 6.11, -7.717], [-2.19, 1.58, -7.687], [-2.198, 7.694, -7.634], [-0.002, 6.201, -7.624], [-6.515, 7.718, -7.612], [0.011, 0.058, -7.592], [-2.185, 9.27, -5.463], [-6.555, 9.27, -5.463], [-2.185, 3.09, -5.463], [-4.37, 4.635, -5.463], [-4.37, 10.816, -5.463], [0.0, 4.635, -5.463], [-4.37, 6.18, -3.278], [-4.37, 12.361, -3.278], [0.0, 6.18, -3.278], [-2.185, 7.725, -3.278], [-6.555, 7.725, -3.278], [2.185, 7.725, -3.278], [-2.185, 9.27, -1.092], [-6.555, 9.27, -1.092], [-2.185, 3.09, -1.092], [-4.37, 4.635, -1.092], [-4.37, 10.816, -1.092], [0.0, 4.635, -1.092], [-4.37, 6.18, 1.092], [-8.74, 6.18, 1.092], [0.0, 6.18, 1.092], [-2.185, 7.725, 1.092], [-6.555, 7.725, 1.092], [2.185, 7.725, 1.092], [-2.185, 9.27, 3.278], [-6.555, 9.27, 3.278], [-2.185, 3.09, 3.278], [-4.37, 4.635, 3.278], [-4.37, 10.816, 3.278], [0.0, 4.635, 3.278], [-4.37, 6.18, 5.463], [-8.74, 6.18, 5.463], [0.0, 6.18, 5.463], [-2.185, 7.725, 5.463], [-6.555, 7.725, 5.463], [2.185, 7.725, 5.463], [2.189, 3.174, 7.582], [-2.093, 9.291, 7.592], [-4.306, 10.768, 7.592], [-2.236, 3.063, 7.661], [-0.066, 4.613, 7.653], [-4.32, 4.715, 7.751], [0.002, 0.068, 9.636], [-6.478, 7.663, 9.631], [2.083, 7.544, 9.751], [-2.134, 7.952, 9.882], [-0.138, 6.063, 9.906], [-4.234, 6.209, 10.07], [-2.127, 9.915, 11.955], [-0.437, 4.346, 12.071], [-4.126, 11.812, 12.241], [-6.304, 8.418, 12.367], [2.269, 7.622, 12.418], [-4.204, 4.951, 12.621], [2.134, 4.855, 12.945], [-2.161, 7.655, 13.176], [-4.284, 9.461, 14.146], [0.111, 6.364, 14.241], [-6.476, 6.32, 14.234], [-2.146, 3.437, 14.276], [3.287, 6.416, 15.07], [1.052, 3.305, 15.117], [-1.051, 9.516, 15.201], [-3.327, 6.367, 15.334], [1.177, 7.934, 16.124], [-5.399, 7.929, 16.121], [-3.214, 10.973, 16.133], [-1.026, 4.87, 16.17], [-7.698, 7.214, 16.63], [-5.524, 10.322, 16.627], [-1.112, 7.233, 16.732], [-3.304, 4.098, 16.77], [-1.059, 2.549, 17.639], [-5.464, 5.638, 17.656], [1.128, 5.646, 17.648], [-3.271, 8.72, 17.668], [-2.162, 5.646, 18.715], [-6.552, 8.731, 18.673], [0.012, 8.72, 18.719], [-4.366, 11.82, 18.674], [-0.032, 4.129, 19.628], [-4.419, 7.218, 19.637], [2.156, 7.221, 19.628], [-2.23, 10.31, 19.635], [-4.311, 4.833, 20.24], [0.071, 1.733, 20.221], [-2.125, 7.924, 20.241], [2.254, 4.824, 20.217], [-2.164, 3.319, 21.158], [-6.545, 6.413, 21.165], [0.019, 6.409, 21.155], [-4.361, 9.499, 21.162], [-3.266, 6.414, 22.219], [1.108, 3.312, 22.208], [-1.078, 9.505, 22.216], [3.291, 6.402, 22.207], [-1.028, 4.831, 23.138], [-5.399, 7.918, 23.148], [1.153, 7.919, 23.14], [-3.212, 11.013, 23.142], [-3.305, 4.131, 23.737], [-7.687, 7.211, 23.744], [-1.126, 7.224, 23.734], [-5.497, 10.3, 23.741], [-1.075, 2.541, 24.657], [-5.447, 5.644, 24.682], [1.104, 5.623, 24.67], [-3.256, 8.739, 24.667], [-2.16, 5.647, 25.712], [-6.537, 8.712, 25.719], [0.012, 8.744, 25.706], [-4.364, 11.803, 25.724]]}}], "notes_on_the_results": {"notes": ["in cell 1 the two interfaces together are rich in the semiconductor's anions, as the search could choose among a face's endings and add atoms; a real contact with fewer to draw on could have another barrier", "the search could add or remove atoms at the chemical potentials given, as if from a reservoir, and the interface energy includes what that gained; had the two crystals been their only source, with pure elements left over, the same cells would give 1.96 J/m², or less if those elements reacted in turn"]}, "run_times": ["structure search with the learned potential PET-MAD, 2 runs (110 to 154 atoms): 460 to 621 s each on 16 vCPUs (Intel Xeon).", "r²SCAN relaxation in our DFT code (154 atoms): 249 s on 16 vCPUs (Intel Xeon).", "r²SCAN single point in our DFT code (154 atoms): 448 s on 60 vCPUs (Intel Xeon)."]}